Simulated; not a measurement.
{"formula": "MnGa2Te3S", "space_group": "P1", "property": "relaxed structure and formation energy", "method": {"name": "r²SCAN+rVV10", "program": "dft", "known_error": "On compounds with a large volume per atom in our tests, it missed measured formation enthalpies by 0.06 eV per atom and volumes by 1.7% on average. Its competing phases and elements may have used one too. Put on one zero, their energies agreed within 0.13 meV per atom in nine of ten, but about one magnetic run in fifty ended in another state."}, "notes": ["A learned potential took the relaxation's first steps, and DFT finished it. No distortion of lower symmetry was looked for, except any that an order of spins or orbitals brings, so the crystal may be unstable against one.", "The values with spin–orbit coupling rest on a further run, with no atom moved and the spins started along c. All the others leave it out.", "The hull is built from a list of measured and predicted phases of these elements, in the same method. Most of those were relaxed by a learned potential and then loosely by DFT, which in a few left the potential's cell as it was.", "In our tests the cohesive energies of 22 transition metals missed by 0.4 eV per atom on average, and a compound carries its elements' errors in proportion.", "A label such as Ga1 counts that element's sites, in the structure's order.", "Our list of phases has no other structure of this formula, so none was compared.", "Its gap is called direct or indirect in the zone of the magnetic cell, which is twice as large as the crystal's primitive cell and folds its bands.", "Without a U, the gap in r²SCAN+rVV10 of a compound with moments on an open d shell can be several times too narrow.", "With spin–orbit coupling a gap in r²SCAN+rVV10 is usually too narrow, so it needn't be nearer the real one than the gap without.", "r²SCAN+rVV10 can choose the wrong magnetic order, or give one to a crystal that really has none."], "structure": {"cell": {"a": 5.889, "b": 5.998, "c": 6.994, "alpha": 115.04, "beta": 113.26, "gamma": 91.16}, "sites": [["Mn", "1a", 0, 0, 0], ["Ga", "1a", 0.2291, 0.6946, 0.4673], ["Ga", "1a", 0.4544, 0.4567, 0.9861], ["Te", "1a", 0.0678, 0.5585, 0.7092], ["Te", "1a", 0.5944, 0.1013, 0.7083], ["Te", "1a", 0.8393, 0.8489, 0.2527], ["S", "1a", 0.3506, 0.3619, 0.2344]], "relaxed_in": "r²SCAN+rVV10", "before_relaxation": {"source": "a calculated one from the Open Quantum Materials Database", "space_group": "P1", "cell": {"a": 5.951, "b": 6.004, "c": 7.077, "alpha": 115.03, "beta": 112.96, "gamma": 91.25}, "sites": [["Mn", "1a", 0, 0, 0], ["Ga", "1a", 0.2308, 0.6986, 0.4684], ["Ga", "1a", 0.4603, 0.461, 0.9932], ["Te", "1a", 0.072, 0.5614, 0.7142], ["Te", "1a", 0.6039, 0.1051, 0.7127], ["Te", "1a", 0.8432, 0.8619, 0.2592], ["S", "1a", 0.3459, 0.3581, 0.2328]]}}, "values": {"formation_energy_eV_per_atom": -0.537, "energy_above_hull_meV_per_atom": 51, "cohesive_energy_eV_per_atom": 3.41, "band_gap_eV": 1.46, "gap_is_direct": false, "least_direct_gap_eV": 1.72, "density_g_per_cm3": 5.05, "volume_Å3_per_atom": 28.63, "magnetic_order": "antiferromagnetic", "kind_of_order_is_decided_in_this_method": true, "net_moment_μB_per_formula_unit": 0.0, "formation_energy_with_spin_orbit_eV_per_atom": -0.531, "band_gap_with_spin_orbit_eV": 1.35, "dimensions_of_bonding": 3, "is_polar": true, "nearest_neighbours_Å": {"Ga–S": 2.32, "Mn–S": 2.41, "Ga–Te": 2.61}, "neighbours": {"Mn": "1 S at 2.41 Å and 3 Te (1 at 2.73 and 2 at 2.74 Å) [MnSTe₃ tetrahedron, angles 101 to 118°]", "Ga1 and Ga2": "1 S at 2.32 Å and 3 Te at 2.61 to 2.63 Å [GaSTe₃ tetrahedron, angles 101 to 118°]", "Te1, Te2 and Te3": "2 Ga at 2.61 to 2.63 Å and 1 Mn at 2.73 to 2.74 Å", "S": "2 Ga at 2.32 Å and 1 Mn at 2.41 Å"}, "shortest_distances_of_other_pairs_Å": {"Mn–Ga": 3.82, "Ga–Ga": 3.83}, "lowest_mixture_of_other_formulas": [{"formula": "Ga2Te3", "space_group": "Cc", "share_of_atoms": 0.714, "formation_energy_eV_per_atom": -0.382, "structure_is_from": "the Materials Project"}, {"formula": "MnS", "space_group": "F-43m", "share_of_atoms": 0.286, "formation_energy_eV_per_atom": -1.103, "structure_is_from": "the Materials Project"}], "energy_above_that_mixture_meV_per_atom": 51}, "notes_on_the_results": {"notes": ["Through its 3 Te and 1 S, Mn shares corners with 8 Ga. Through its 3 Te and 1 S, each Ga shares corners with 4 Mn and 4 Ga (Ga–S/Te–Ga 107 to 111°).", "The formation energy is relative to antiferromagnetic δ-Mn (lower in r²SCAN+rVV10 than its usual form), α-Ga, trigonal Te and orthorhombic S₈.", "The MnS in the mixture lies 13 meV per atom below its usual form, which is in space group Fm-3m (COD 9008675)."]}, "run_times": {"relaxation_and_ground_state": ["The learned potential PET-OMat, first guess at the structure, which DFT may not use (7 atoms): 11 s on 4 vCPUs (AMD EPYC).", "r²SCAN+rVV10 single point (7 atoms, 4×4×4 k-mesh, spin-polarised): 25 s on 4 vCPUs (AMD EPYC).", "r²SCAN+rVV10 single point, 17 runs (spin-polarised): from 11 s (7 atoms, 100 k-points, light settings) to 40 s (14 atoms, 120 k-points) on 16 vCPUs, summing to 5.0 min.", "r²SCAN+rVV10 relaxation (7 atoms, 100 k-points, spin-polarised, 6 steps): 22 s on 16 vCPUs (AMD EPYC).", "r²SCAN+rVV10 single point with band energies, 4 runs (14 atoms, spin-polarised): from 16 s (18 k-points, bands at 14 k-points) to 86 s (120 k-points, bands at 107 k-points) on 16 vCPUs (AMD EPYC), summing to 3.1 min.", "r²SCAN+rVV10+SOC single point with band energies, 2 runs (14 atoms, 18 k-points): 1.9 min (bands at 14 k-points) and 28 min (with a search for the band edges over many further k-points) on 16 vCPUs (AMD EPYC).", "Together these used 10 vCPU-hours."]}}